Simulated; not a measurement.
{"formula": "BeSiP2", "space_group": "I-42d", "property": "phonon spectrum", "method": {"name": "harmonic phonons by finite displacements in r²SCAN", "program": "The DFT code for the forces and phonopy 4.13 for the interpolation, with our own scripts for the force constants and sums", "known_error": "In our tests of r²SCAN on insulators without moments, the highest optical frequency at Γ, without any longitudinal shift, was typically 1.3% from the measured one (91 crystals) and the entropy at 298 K 1.2% (62), with nine in ten within about 6 and 4%, but one soft polar mode was 30% too low."}, "notes": ["The force constants are from frozen waves at 10 distinct wavevectors, on a superlattice that is at least 14 Å across.", "The LO–TO splitting is from Born charges and ε∞ found by perturbation theory with r²SCAN.", "The optical frequencies at Γ are without the shift of the longitudinal modes.", "The sums over the modes are given whether or not the crystal survives to each temperature, and leave out anharmonicity and thermal expansion.", "An instability between the calculated wavevectors could be missed, as could a weak one to a uniform strain.", "The Debye temperature is that of a Debye spectrum with the same mean frequency, and can lie far from the usual one, which rests on the sound waves.", "The dispersion's lines are in the reciprocal axes of the conventional cell, and run from Γ up to the wave that doubles the primitive cell. A point with * is interpolated, which is least sure for the lowest branches, and can make a real mode imaginary. At ζ = 0 the longitudinal modes have their shift for that direction.", "Wavevectors q are in the reciprocal axes of the conventional cell.", "The remaining notes are on the crystal's structure and ground state.", "The gap in r²SCAN is typically 20 to 30% too narrow, by our tests."], "values": {"has_imaginary_modes": false, "highest_frequency_cm-1": 617, "optical_frequencies_at_gamma_cm-1": [198, 198, 255, 255, 255, 259, 336, 347, 400, 467, 467, 480, 486, 486, 491, 539, 539, 581, 581, 593, 595], "highest_longitudinal_frequency_at_gamma_cm-1": 617, "frequencies_at_zone_boundary_cm-1": {"q = (1/2, 1/2, 0)": [143, 143, 144, 144, 175, 175, 240, 240, 309, 309, 389, 389, 484, 484, 491, 491, 498, 498, 561, 561, 562, 562, 590, 590], "q = (1/2, 0, 1/2)": [149, 171, 181, 201, 204, 217, 251, 264, 268, 291, 328, 362, 456, 473, 487, 489, 502, 506, 557, 558, 559, 568, 571, 583], "q = (0, 0, 1)": [155, 155, 160, 160, 202, 202, 205, 205, 262, 262, 395, 395, 482, 482, 484, 484, 501, 501, 550, 550, 583, 583, 608, 608]}, "dispersion_cm-1": {"(ζ, 0, 0)": {"ζ = 0": [0, 0, 0, 198, 198, 255, 255, 256, 259, 336, 347, 400, 467, 467, 480, 486, 490, 491, 539, 541, 581, 593, 595, 606], "ζ = 1/4*": [85, 92, 135, 211, 213, 226, 227, 266, 270, 326, 342, 383, 462, 466, 479, 485, 495, 503, 541, 551, 572, 576, 585, 603], "ζ = 1/2": [154, 156, 168, 173, 231, 241, 253, 256, 266, 296, 325, 359, 458, 475, 489, 489, 501, 502, 546, 555, 565, 566, 571, 597], "ζ = 3/4*": [159, 163, 174, 188, 196, 205, 226, 232, 268, 270, 362, 375, 475, 481, 487, 489, 501, 505, 549, 559, 564, 587, 588, 590], "ζ = 1": [155, 155, 160, 160, 202, 202, 205, 205, 262, 262, 395, 395, 482, 482, 484, 484, 501, 501, 550, 550, 583, 583, 608, 608]}, "(ζ, ζ, 0)": {"ζ = 0": [0, 0, 0, 198, 198, 255, 255, 256, 259, 336, 347, 400, 467, 467, 480, 486, 490, 491, 539, 541, 581, 593, 595, 606], "ζ = 1/8*": [55, 67, 101, 197, 218, 232, 232, 265, 268, 333, 346, 391, 465, 465, 478, 484, 490, 503, 542, 544, 577, 586, 588, 603], "ζ = 1/4": [102, 132, 179, 192, 195, 201, 226, 249, 277, 332, 357, 379, 461, 469, 481, 486, 495, 511, 547, 552, 568, 577, 579, 594], "ζ = 3/8*": [135, 155, 167, 172, 178, 188, 199, 268, 272, 332, 379, 385, 463, 481, 489, 492, 499, 506, 555, 556, 564, 570, 581, 591], "ζ = 1/2": [143, 143, 144, 144, 175, 175, 240, 240, 309, 309, 389, 389, 484, 484, 491, 491, 498, 498, 561, 561, 562, 562, 590, 590]}, "(0, 0, ζ)": {"ζ = 0": [0, 0, 0, 198, 198, 255, 255, 259, 260, 336, 347, 400, 467, 467, 480, 486, 486, 498, 539, 539, 581, 581, 595, 617], "ζ = 1/4*": [49, 49, 69, 196, 196, 247, 247, 250, 251, 341, 355, 393, 471, 471, 481, 487, 487, 497, 542, 542, 578, 578, 596, 616], "ζ = 1/2": [94, 94, 136, 189, 189, 228, 228, 231, 233, 339, 372, 385, 478, 478, 483, 492, 492, 493, 550, 550, 572, 572, 599, 615], "ζ = 3/4*": [130, 130, 177, 177, 194, 210, 210, 213, 222, 308, 388, 391, 481, 481, 483, 488, 498, 498, 552, 552, 578, 578, 603, 611], "ζ = 1": [155, 155, 160, 160, 202, 202, 205, 205, 262, 262, 395, 395, 482, 482, 484, 484, 501, 501, 550, 550, 583, 583, 608, 608]}}, "density_of_states": {"bin_width_cm-1": 40, "percent_of_modes": [0, 0, 2, 7, 10, 11, 7, 3, 5, 5, 0, 7, 18, 8, 16, 1]}, "mean_frequency_cm-1": 382, "mean_frequency_by_element_cm-1": {"Be": 511, "Si": 369, "P": 324}, "debye_temperature_of_the_mean_frequency_K": 733, "widest_gap_cm-1": 56, "branch_groups": [{"branches": 12, "range_cm-1": [0, 400], "kinetic_energy_percent": {"P": 71, "Si": 21}}, {"branches": 6, "range_cm-1": [456, 512], "kinetic_energy_percent": {"Si": 55, "P": 40}}, {"branches": 6, "range_cm-1": [539, 617], "kinetic_energy_percent": {"Be": 79, "P": 18}}], "zero_point_energy_meV_per_atom": 71.0, "vibrational_free_energy_meV_per_atom": {"50 K": 71, "100 K": 70, "200 K": 64, "298 K": 51, "600 K": -25, "1000 K": -180}, "vibrational_entropy_J_per_K_mol_atoms": {"50 K": 0.4, "100 K": 2.8, "200 K": 9.6, "298 K": 16.1, "600 K": 30.9, "1000 K": 43.1}, "isochoric_heat_capacity_J_per_K_mol_atoms": {"50 K": 1.4, "100 K": 6.0, "200 K": 14.0, "298 K": 18.6, "600 K": 23.0, "1000 K": 24.2}, "isochoric_specific_heat_at_298_K_J_per_g_K": 0.75, "mean_on_site_force_constant_N_per_m": {"Be": 147, "Si": 263, "P": 227}, "rms_displacement_along_one_axis_at_298_K_Å": {"Be": 0.085, "Si": 0.071, "P": 0.071}, "rms_displacement_along_one_axis_at_0_K_Å": {"Be": 0.065, "Si": 0.046, "P": 0.046}, "rms_displacement_by_axis_at_298_K_Å": {"Be": {"c": 0.085, "perpendicular to c": 0.084}, "Si": {"c": 0.07, "perpendicular to c": 0.071}, "P": {"c": 0.071, "perpendicular to c": 0.07}}}, "structure": {"cell": {"a": 5.117, "c": 10.201}, "sites": [["Be", "4a", 0, 0, 0], ["Si", "4b", 0, 0, 0.5], ["P", "8d", 0.2367, 0.25, 0.125]], "relaxed_in": "r²SCAN", "starting_structure": "a calculated one from the Alexandria database"}, "ground_state": {"method": "r²SCAN", "program": "dft", "energy_above_hull_meV_per_atom": 0, "magnetic_order": "none"}, "notes_on_the_results": {"notes": ["The zone's boundary is listed only where a wave doubles the cell. The softest mode there has 60% of its kinetic energy on P and 34% on Si. Si moves furthest."]}, "run_times": {"this_property": ["r²SCAN single point, 9 runs (8 atoms, 256 k-points): 8 to 22 s each on 4 vCPUs (AMD EPYC), summing to 2.1 min.", "r²SCAN single point, 60 runs: from 8 s (16 atoms, 128 k-points) to 35 s (32 atoms, 64 k-points) on 16 vCPUs, summing to 14 min.", "r²SCAN DFPT permittivity and Born charges with their ground state (8 atoms, 200 k-points, 600-point k-mesh for the density and further k-points of its own for the field's response): 24 s on 16 vCPUs (AMD EPYC).", "phonopy, phonon spectrum and thermal properties from given force constants (8 atoms): 3 s on 4 vCPUs (Intel Xeon).", "phonopy, phonon density of states from given force constants (8 atoms): 2 s on 4 vCPUs (Intel Xeon).", "phonopy, phonon dispersion from given force constants (8 atoms): 2 s on 4 vCPUs (Intel Xeon).", "Together these used 4.1 vCPU-hours."]}}